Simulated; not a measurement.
{"formula": "C14H16F2O2", "space_group": "P-1", "property": "refractive index and optical absorption", "method": {"name": "r²SCAN+rVV10 by independent particles, moved to HSE06's gap, without excitons, local fields, phonons or spin–orbit coupling", "program": "dft", "known_error": "In our tests on three crystals of molecules or rare-gas atoms the refractive index was 6 to 9% too high, partly because their relaxed cells are denser than the measured ones."}, "notes": ["Local fields, which are strong in a molecule or a molecular ion, would lower the index most along its bonds, and can halve the birefringence, though they hardly changed a carbonate's.", "The onsets rest on HSE06's gap, which is too narrow in such crystals, and leave out excitons, which lower a real edge and so take back much of that error, or reverse it. In our two tests, that gap lay 0.3 and 0.4 eV above the measured edge of absorption.", "Coordinates of k are in the reciprocal axes of the conventional cell.", "The remaining notes are on the crystal's structure and ground state.", "In a crystal of molecules, the gap in r²SCAN+rVV10 was typically 35 to 45% narrower than by G₀W₀ in our tests."], "structure": {"cell": {"a": 6.243, "b": 8.544, "c": 12.369, "alpha": 67.03, "beta": 79.58, "gamma": 76.34}, "sites": [["C", "2i", 0.012, 0.0356, 0.1887], ["C", "2i", 0.0262, 0.891, 0.2924], ["C", "2i", 0.1343, 0.2127, 0.6711], ["C", "2i", 0.1619, 0.9226, 0.8803], ["C", "2i", 0.1656, 0.7706, -0.0057], ["C", "2i", 0.2634, 0.4738, 0.2058], ["C", "2i", 0.2795, 0.623, 0.761], ["C", "2i", 0.3092, 0.1703, 0.7389], ["C", "2i", 0.3229, 1.0265, 0.8435], ["C", "2i", 0.3357, 0.3686, 0.3292], ["C", "2i", 0.3475, 0.8023, 0.5468], ["C", "2i", 0.3477, 0.4728, 0.8451], ["C", "2i", 0.4138, 0.6079, 0.1423], ["C", "2i", 0.43, 0.7326, 0.6689], ["H", "2i", 0.0769, 0.6771, 0.9899], ["H", "2i", 0.0822, 0.8138, 0.0666], ["H", "2i", 0.0918, 0.5385, 0.2175], ["H", "2i", 0.1337, 0.1191, 0.1624], ["H", "2i", 0.1245, 0.3246, 0.5899], ["H", "2i", 0.1611, 0.8607, 0.3456], ["H", "2i", 0.1037, 0.6734, 0.756], ["H", "2i", 0.1856, 0.8854, 0.5477], ["H", "2i", 0.2289, 0.4001, 0.9085], ["H", "2i", 0.331, 0.6962, 0.5223], ["H", "2i", 0.3642, 0.7092, 0.1807], ["H", "2i", 0.4039, 0.3584, 0.0929], ["H", "2i", 0.435, 0.2505, 0.7096], ["H", "2i", 0.435, 0.8425, 0.6929], ["H", "2i", 0.4598, 0.9933, 0.8961], ["H", "2i", 0.4611, 0.8777, 0.4799], ["O", "2i", 0.2669, 0.364, 0.1452], ["O", "2i", 0.388, 0.6889, 0.019], ["F", "2i", 0.1893, 0.2596, 0.3918], ["F", "2i", 0.3119, 0.4833, 0.3866]], "relaxed_in": "r²SCAN+rVV10", "starting_structure": "a measured one from the Crystallography Open Database"}, "values": {"refractive_index_at_long_wavelengths": 1.66, "electronic_permittivity": 2.76, "refractive_index_at_589_nm": 1.69, "refractive_index_at_589_nm_by_polarisation": {"at 40° from c": 1.56, "at 17° from a": 1.71, "at 55° from c": 1.79}, "birefringence_at_long_wavelengths": 0.209, "birefringence_at_589_nm": 0.234, "abbe_number": 35, "onset_of_direct_absorption_at_1_per_μm_eV": 5.37, "onset_above_band_gap_eV": 0.08, "onset_of_direct_absorption_at_10_per_μm_eV": 5.54, "direct_absorption_at_589_nm_per_μm": 0, "efficiency_of_an_ideal_solar_cell_0.5_μm_thick_by_direct_absorption_percent": 0.0}, "ground_state": {"method": "r²SCAN+rVV10", "program": "dft", "energy_above_hull_meV_per_atom": 203, "magnetic_order": "none"}, "notes_on_the_results": {"notes": ["Every transition is moved up by 0.94 eV, which makes the least direct gap 5.37 eV, as in HSE06. The band gap in HSE06 is 5.29 eV, and without phonons nothing is absorbed between the two.", "The transition across r²SCAN+rVV10's least direct gap, at a point near k = (−0.36, 0.25, 0.37), is weak: its Kane energy 2|p|²/m is 0.15 eV, as a mean over polarisations. The first transition at that point whose mean Kane energy is 1 eV or more lies 0.38 eV higher.", "Some polarisation reaches 1 per μm at 5.37 eV, and at 5.60 eV all of them do, a spread of 0.23 eV. The first polarisation lies at 23° from b and the last at 33° from c, 71° apart.", "Up to 12 eV, the mean ε₂, smoothed by 0.1 eV, has a peak of 4.0 at 6.2 eV.", "The remaining notes are on the crystal's structure and ground state.", "Its volume ends 6% smaller than in the measured structure from which it began. The calculation leaves out thermal and zero-point expansion."]}, "run_times": {"this_property": ["HSE06 single point with band energies (68 atoms, 12 k-points, bands at 7 k-points): 47 s on 16 vCPUs (Intel Xeon).", "r²SCAN+rVV10 single point with independent-particle optics (68 atoms, 36 k-points, 18-point k-mesh for the optics, 250 bands, k·p interpolation between the k-points): 67 s on 16 vCPUs (Intel Xeon).", "r²SCAN+rVV10 single point with independent-particle optics (68 atoms, 36 k-points, 1 k-point for the optics, 98 empty bands): 66 s on 16 vCPUs (Intel Xeon).", "Together these used 48 vCPU-minutes."]}}